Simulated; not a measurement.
{"formula": "BaCaCdSb2", "space_group": "Cmc2_1", "property": "band gap", "method": {"name": "HSE06, without phonons or spin–orbit coupling, but for the values that name the coupling", "program": "dft"}, "notes": ["HSE06's band edges were sought on its k-mesh, at points where the ground state's bands lie at or near their edges, and where its own levels pointed to a narrower gap. So a place that symmetry doesn't fix is usually taken from those bands, and is only rough.", "The change that spin–orbit coupling makes to the gap is from HSE06 made self-consistent with it.", "In our tests on 16 gaps under 4 eV, HSE06 with the coupling was 0.2 eV narrower than measured on average, and it can be 1 eV narrower in an ionic crystal.", "Coordinates of k are in the reciprocal axes of the conventional cell."], "structure": {"cell": {"a": 4.733, "b": 18.704, "c": 7.415}, "sites": [["Ba", "4a", 0, 0.1978, 0], ["Ca", "4a", 0, 0.0206, 0.3007], ["Cd", "4a", 0, 0.406, 0.132], ["Sb", "4a", 0, 0.1663, 0.5169], ["Sb", "4a", 0, 0.4413, 0.5195]], "relaxed_in": "r²SCAN+rVV10", "starting_structure": "a calculated one from the Open Quantum Materials Database"}, "values": {"band_gap_eV": 0.76, "gap_type": "indirect", "valence_top_at": "Γ", "conduction_bottom_at": "zone-boundary point k = (0, 1, 0)", "least_direct_gap_eV": 1.04, "least_direct_gap_at": "near k = (0, 0.32, 0)", "band_gap_with_spin_orbit_eV": 0.59, "least_direct_gap_with_spin_orbit_eV": 0.89}, "ground_state": {"method": "r²SCAN+rVV10", "program": "dft", "energy_above_hull_meV_per_atom": 0, "band_gap_eV": 0.57, "band_gap_with_spin_orbit_eV": 0.42, "magnetic_order": "none"}, "notes_on_the_results": {"on_the_method": {"known_error": "In our tests on 27 semiconductors to which it gave under 1 eV, HSE06 missed the measured gap by 0.2 eV on average."}}, "run_times": {"this_property": ["HSE06 single point with band energies, 2 runs (10 atoms): 50 s (36 k-points, bands at 1 k-point) and 53 s (48 k-points, bands at 2 k-points) on 16 vCPUs (AMD EPYC).", "HSE06+SOC single point with band energies (10 atoms, 36 k-points, bands at 1 k-point): 3.0 min on 32 vCPUs (AMD EPYC).", "Together these used 2.0 vCPU-hours."]}}